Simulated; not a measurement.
{"formula": "ZnSb", "space_group": "Pbca", "property": "the elastic constants, and the bulk, shear and Young's moduli", "method": {"name": "small strains, starting from the crystal as relaxed in revPBE", "program": "our DFT code", "run_in": "revPBE", "as_run": ["Our DFT code strained the relaxed crystal, in revPBE."], "in_general": "The cell is strained slightly along each independent direction, its atoms are relaxed, and the elastic constants are read from the stresses, in the ground state's own method and magnetic order. The moduli are Hill's means for a dense polycrystal at 0 K. They say how a perfect crystal gives at first, and nothing of when it yields or breaks. Our DFT code, VASP or ABINIT gives the forces and stresses, and our own scripts fit the constants to them. Outside our DFT code they also relax the atoms, and they correct VASP's stress for its cutoff."}, "notes": ["Our DFT code strained the relaxed crystal, in revPBE."], "structure": {"cell": {"a": 6.339, "b": 7.887, "c": 8.295}, "sites": [["Zn", "8c", 0.041, 0.1072, 0.1279], ["Sb", "8c", 0.1412, 0.5823, 0.8914]], "relaxed_in": "revPBE", "starting_structure": "a measured one from the Crystallography Open Database"}, "values": {"bulk_modulus_in_GPa": 43, "shear_modulus_in_GPa": 27, "Young's_modulus_in_GPa": 66}, "notes_on_the_results": {"notes": ["Elastic constants in GPa (atoms relaxed under strains of about 1%, x along a and y in the plane of a and b): C₁₁ = 73.5, C₁₂ = 26.8, C₁₃ = 25.9, C₂₂ = 85.6, C₂₃ = 22.4, C₃₃ = 78.2, C₄₄ = 18.6, C₅₅ = 35.7, C₆₆ = 28.2.", "A polycrystal, by Hill's mean: bulk modulus 43.0 GPa, shear modulus 26.7 GPa, Young's modulus 66.3 GPa, Poisson's ratio 0.24."]}, "run_times": {"this_calculation": ["Our DFT code, revPBE relaxation in a fixed cell for the elastic constants, 6 runs (16 atoms, 792 k-points): from 1.8 min (5 steps) to 3.8 min (6 steps) on 16 vCPUs (AMD EPYC), summing to 15 min."]}}